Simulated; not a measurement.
{"material": "amorphous Hf₀.₅Ti₀.₅O₁.₄₅N₀.₃₆ on GaN", "family": "amorphous insulators on GaN and silicon carbide", "design": {"channel": "GaN", "host": "Hf", "guest": "Ti", "share": 0.5, "nitrogen": 0.2}, "what": "one cell of amorphous Hf₀.₅Ti₀.₅O₁.₄₅N₀.₃₆", "formula": "Hf19Ti19N14O55", "method": "Quenched from the melt with the learned potential PET-MAD, which also gave the vibrations, and relaxed with its cell in r²SCAN (our DFT code). The gap with vibrations is from one snapshot, so its difference from the gap at rest is noisy. A gap is at Γ. It passes over one filled level for every 20 anions, and up to as many empty ones that are spread over fewer than ten atoms. The optical permittivity is from r²SCAN in VASP.", "check_against_measurements": {"summary": "Barriers for holes were compared with 18 photoemission values from three groups, mostly of simple oxides on GaN. A change of insulator within one group's values was 0.63 eV off, against 1.03 eV for predicting no change, but among the metal oxides alone it was hardly better than predicting no change. Barriers for electrons failed the same check (1.6 eV off, no better than no change), and oxynitrides, the interface's own dipole and the other properties are unchecked.", "properties": {"barrier for holes": {"bar": "missed, with an error in a change of 0.63 eV, where 0.5 was allowed and predicting no change gives 1.03", "least_change_taken_as_resolved": "0.65 eV"}}, "failed": {"barrier for electrons": "an error in a change of 1.63 eV, against a bar of 0.50 and 1.60 for predicting no change"}}, "known_limit": "Against 12 measured cases on GaN and SiC, ten of this method's conduction edges were within about 0.8 eV, as often high as low. MgO's was about 3 eV too low, and that of an oxide of Al and Ti 1.5 eV too high. So a change in the barrier for electrons between insulators was no better than predicting none.", "caveats": ["By our own rule, a cell is partly crystallised if its cations' strongest Bragg peak is over half a perfect crystal's. Glassy ones have 0.15 to 0.4 of it, and some lie between.", "The hybrid's gaps of these glasses can miss those of real films by about 2 eV either way. Silica's is 9.9 eV against a measured 8.9 (Afanas'ev and Stesmans, 2000), and MgO's barriers on GaN are 2.3 eV for holes and 0.1 for electrons, against a measured 1.2 and 2.8 (Supardan and colleagues, 2019)."], "quench_ps": 14.4, "partly_crystallised": false, "density_g_cm3": 6.655, "optical_permittivity_zz": 5.324, "gap_ev": {"r2scan": 3.005, "hse06": 4.026, "dielectric_dependent_pbe0": 4.245, "dielectric_dependent_pbe0_with_vibrations": 4.214}, "cations": {"Hf": {"anions_around": 6.316, "median_bond_angstrom": 2.132}, "Ti": {"anions_around": 5.474, "median_bond_angstrom": 1.948}}, "largest_force_left_ev_angstrom": 0.034, "structure_from_learned_potential": {"lattice_angstrom": [[11.028, 0.0, 0.0], [0.0, 11.028, 0.0], [0.0, 0.0, 11.028]], "sites_fractional": [["O", 0.7053, 0.3273, 0.7016], ["O", 0.3585, 0.7035, 0.4848], ["O", 0.0921, 0.4922, 0.3531], ["O", 0.5822, 0.1952, 0.9051], ["N", 0.6226, 0.6019, 0.5879], ["O", 0.9578, 0.6277, 0.9289], ["Hf", 0.1151, 0.3094, 0.3978], ["Hf", 0.0524, 0.6007, 0.7818], ["Ti", 0.3925, 0.0221, 0.1018], ["Hf", 0.3767, 0.2735, 0.1979], ["Hf", 0.9732, 0.9347, 0.6601], ["Hf", 0.4651, 0.6832, 0.6378], ["Ti", 0.448, 0.2237, 0.5156], ["N", 0.8942, 0.5566, 0.6797], ["O", 0.5135, 0.1293, 0.1576], ["O", 0.2058, 0.4795, 0.0798], ["Hf", 0.2609, 0.402, 0.6733], ["O", 0.1845, 0.2772, 0.2196], ["O", 0.0975, 0.4146, 0.778], ["Ti", 0.0914, 0.5194, 0.1883], ["O", 0.9483, 0.2895, 0.3179], ["O", 0.0072, 0.3588, 0.5484], ["Ti", 0.7734, 0.6681, 0.669], ["Hf", 0.8964, 0.9805, 0.0801], ["O", 0.3994, 0.5178, 0.6563], ["O", 0.5863, 0.9526, 0.8487], ["N", 0.8195, 0.8172, 0.0536], ["O", 0.7977, 0.208, 0.477], ["N", 0.7372, 0.2588, 0.224], ["Ti", 0.5953, 0.5949, 0.9282], ["Ti", 0.3018, 0.525, 0.9555], ["Hf", 0.9678, 0.5497, 0.5054], ["O", 0.8121, 0.0316, 0.9227], ["Ti", 0.6257, 0.2416, 0.0817], ["O", 0.6008, 0.7795, 0.0251], ["N", 0.4449, 0.593, 0.0336], ["N", 0.8911, 0.1971, 0.7296], ["O", 0.1487, 0.5764, 0.6026], ["Hf", 0.4052, 0.2211, 0.8553], ["O", 0.7963, 0.7027, 0.2664], ["O", 0.2283, 0.2161, 0.7407], ["N", 0.534, 0.6824, 0.2811], ["Ti", 0.4444, 0.8892, 0.8064], ["Ti", 0.3994, 0.7754, 0.3266], ["O", 0.0317, 0.7246, 0.4442], ["O", 0.5677, 0.105, 0.5184], ["O", 0.7731, 0.9934, 0.2255], ["O", 0.4271, 0.9259, 0.4113], ["Hf", 0.1472, 0.1391, 0.1008], ["O", 0.7071, 0.6829, 0.8286], ["O", 0.2618, 0.3312, 0.5092], ["Hf", 0.899, 0.1073, 0.3506], ["O", 0.941, 0.4639, 0.1404], ["O", 0.22, 0.6255, 0.862], ["Ti", 0.8789, 0.2953, 0.145], ["N", 0.8042, 0.4619, 0.4519], ["O", 0.3727, 0.8932, 0.9769], ["O", 0.9837, 0.9027, 0.2645], ["O", 0.323, 0.0922, 0.5606], ["N", 0.8996, 0.9617, 0.4876], ["O", 0.6738, 0.8562, 0.3974], ["Hf", 0.6739, 0.8347, 0.2027], ["N", 0.7924, 0.2737, 0.9906], ["O", 0.4692, 0.7199, 0.8211], ["O", 0.3299, 0.3903, 0.8662], ["O", 0.8245, 0.8456, 0.7246], ["O", 0.0787, 0.957, 0.0522], ["Hf", 0.0578, 0.2351, 0.8043], ["Ti", 0.503, 0.512, 0.1939], ["Ti", 0.4379, 0.7642, 0.0653], ["Ti", 0.5691, 0.9443, 0.4957], ["N", 0.258, 0.0093, 0.2041], ["O", 0.6397, 0.4742, 0.2906], ["Hf", 0.8669, 0.6357, 0.0784], ["Ti", 0.7119, 0.3436, 0.3814], ["O", 0.0569, 0.7754, 0.6925], ["Hf", 0.1858, 0.7605, 0.5469], ["O", 0.959, 0.1354, 0.1667], ["Hf", 0.253, 0.0271, 0.4017], ["O", 0.3723, 0.0472, 0.7976], ["O", 0.5663, 0.3456, 0.483], ["O", 0.4875, 0.8891, 0.1872], ["Hf", 0.1426, 0.8452, 0.1915], ["O", 0.306, 0.8529, 0.6878], ["O", 0.084, 0.04, 0.7644], ["Hf", 0.7315, 0.8583, 0.887], ["O", 0.0513, 0.678, 0.1637], ["N", 0.4455, 0.2899, 0.6776], ["O", 0.8248, 0.6998, 0.5032], ["O", 0.7066, 0.5571, 0.0447], ["O", 0.1433, 0.9482, 0.5573], ["O", 0.5391, 0.861, 0.6344], ["O", 0.3721, 0.1821, 0.3574], ["Ti", 0.8474, 0.3049, 0.6074], ["O", 0.5713, 0.4746, 0.8243], ["O", 0.3041, 0.7416, 0.1823], ["O", 0.3785, 0.4453, 0.27], ["Ti", 0.8974, 0.8247, 0.397], ["Ti", 0.242, 0.0252, 0.6886], ["Hf", 0.6844, 0.6161, 0.4013], ["N", 0.3196, 0.1681, 0.0272], ["N", 0.5186, 0.3617, 0.1021], ["O", 0.2152, 0.8436, 0.368], ["Ti", 0.5617, 0.4169, 0.6629], ["O", 0.0901, 0.1214, 0.3963], ["O", 0.0547, 0.2303, 0.9771], ["Ti", 0.7535, 0.1998, 0.852]]}, "structure_after_r2scan": {"lattice_angstrom": [[11.054, -0.018, 0.084], [-0.018, 11.032, -0.032], [0.084, -0.032, 11.003]], "sites_fractional": [["O", 0.7141, 0.3199, 0.7032], ["O", 0.355, 0.7068, 0.4877], ["O", 0.0904, 0.4946, 0.3517], ["O", 0.5855, 0.1936, 0.9022], ["N", 0.6224, 0.5988, 0.586], ["O", 0.9553, 0.6313, 0.9281], ["Hf", 0.1106, 0.3133, 0.3963], ["Hf", 0.052, 0.6054, 0.7802], ["Ti", 0.3947, 0.0207, 0.1021], ["Hf", 0.3786, 0.2709, 0.2008], ["Hf", 0.9702, 0.9475, 0.669], ["Hf", 0.4635, 0.6782, 0.6361], ["Ti", 0.4613, 0.2155, 0.5181], ["N", 0.8937, 0.5642, 0.679], ["O", 0.5167, 0.1319, 0.1539], ["O", 0.2022, 0.4802, 0.0837], ["Hf", 0.2613, 0.3998, 0.6743], ["O", 0.1892, 0.2713, 0.2231], ["O", 0.0941, 0.4139, 0.7735], ["Ti", 0.0874, 0.5285, 0.1888], ["O", 0.9462, 0.2881, 0.3126], ["O", 0.9968, 0.3591, 0.5453], ["Ti", 0.7719, 0.6712, 0.6681], ["Hf", 0.8956, 0.9809, 0.0758], ["O", 0.4018, 0.5124, 0.6536], ["O", 0.5832, 0.949, 0.8497], ["N", 0.8157, 0.8184, 0.0529], ["O", 0.7978, 0.2027, 0.4673], ["N", 0.7372, 0.2711, 0.2106], ["Ti", 0.5951, 0.5924, 0.9293], ["Ti", 0.2993, 0.524, 0.9569], ["Hf", 0.9651, 0.5535, 0.5039], ["O", 0.8137, 0.0268, 0.9181], ["Ti", 0.6261, 0.2434, 0.0757], ["O", 0.5982, 0.7753, 0.0243], ["N", 0.4416, 0.5925, 0.034], ["N", 0.8972, 0.174, 0.7194], ["O", 0.1469, 0.583, 0.6029], ["Hf", 0.4074, 0.2215, 0.8583], ["O", 0.7921, 0.7008, 0.261], ["O", 0.2287, 0.2162, 0.7443], ["N", 0.5295, 0.6825, 0.2794], ["Ti", 0.44, 0.8869, 0.8064], ["Ti", 0.3969, 0.7753, 0.3285], ["O", 0.0309, 0.7284, 0.4452], ["O", 0.577, 0.0978, 0.5286], ["O", 0.7704, 0.9969, 0.2198], ["O", 0.4308, 0.9267, 0.4114], ["Hf", 0.1493, 0.1378, 0.0998], ["O", 0.7037, 0.6819, 0.8277], ["O", 0.2488, 0.3313, 0.5113], ["Hf", 0.9087, 0.1005, 0.3477], ["O", 0.9408, 0.4676, 0.1394], ["O", 0.2189, 0.6222, 0.8623], ["Ti", 0.8834, 0.2967, 0.139], ["N", 0.8086, 0.4692, 0.4353], ["O", 0.3716, 0.8908, 0.979], ["O", 0.9799, 0.9122, 0.2701], ["O", 0.3277, 0.094, 0.5639], ["N", 0.8998, 0.9631, 0.4932], ["O", 0.6787, 0.8534, 0.3963], ["Hf", 0.6746, 0.837, 0.2003], ["N", 0.8005, 0.2696, 0.9803], ["O", 0.4646, 0.7181, 0.8194], ["O", 0.3288, 0.3892, 0.8676], ["O", 0.8226, 0.847, 0.7235], ["O", 0.0803, 0.9567, 0.0572], ["Hf", 0.0578, 0.2344, 0.806], ["Ti", 0.5001, 0.5102, 0.1941], ["Ti", 0.436, 0.7627, 0.0672], ["Ti", 0.5715, 0.9391, 0.4962], ["N", 0.261, 0.0121, 0.2066], ["O", 0.6282, 0.4699, 0.2966], ["Hf", 0.8629, 0.6367, 0.0788], ["Ti", 0.7211, 0.3452, 0.3745], ["O", 0.0555, 0.7832, 0.6989], ["Hf", 0.1811, 0.7662, 0.5516], ["O", 0.959, 0.1349, 0.1626], ["Hf", 0.2564, 0.0329, 0.4063], ["O", 0.3747, 0.0486, 0.8007], ["O", 0.5782, 0.3389, 0.4882], ["O", 0.4882, 0.8898, 0.1863], ["Hf", 0.1406, 0.8494, 0.1985], ["O", 0.3035, 0.8569, 0.6909], ["O", 0.0895, 0.0403, 0.7793], ["Hf", 0.7279, 0.8568, 0.8858], ["O", 0.0467, 0.6858, 0.1646], ["N", 0.4479, 0.2884, 0.677], ["O", 0.8223, 0.6983, 0.5007], ["O", 0.7043, 0.555, 0.0449], ["O", 0.1408, 0.9578, 0.5657], ["O", 0.5389, 0.8558, 0.6333], ["O", 0.3833, 0.1832, 0.362], ["Ti", 0.8492, 0.2853, 0.6043], ["O", 0.5736, 0.471, 0.8233], ["O", 0.2999, 0.7437, 0.1862], ["O", 0.3759, 0.443, 0.2702], ["Ti", 0.8943, 0.8273, 0.403], ["Ti", 0.2424, 0.029, 0.6944], ["Hf", 0.6827, 0.6148, 0.3974], ["N", 0.3219, 0.1657, 0.027], ["N", 0.5165, 0.3622, 0.0971], ["O", 0.2135, 0.8521, 0.3738], ["Ti", 0.5657, 0.4136, 0.6621], ["O", 0.0914, 0.1233, 0.3968], ["O", 0.0606, 0.2362, 0.9792], ["Ti", 0.7535, 0.1943, 0.8464]]}, "run_times": ["r²SCAN and HSE06 on the channel's crystal in our DFT code (4 atoms): 11 s on 16 vCPUs (Intel Xeon).", "melt, quench and vibrations of the glass with PET-MAD, 6 runs (107 atoms): 1,925 to 3,617 s each on 4 vCPUs (AMD EPYC).", "r²SCAN relaxation of the glass in our DFT code, 6 runs (107 atoms): 217 to 420 s each on 16 vCPUs (AMD EPYC).", "levels of the glass in our DFT code, once with HSE06 and twice with dielectric-dependent PBE0, 6 runs (107 atoms): 442 to 1,060 s each on 16 vCPUs (AMD EPYC, Intel Xeon).", "melt and quench of the insulator on the channel with PET-MAD, 10 runs (289 atoms): 718 to 3,308 s each on 16 vCPUs (AMD EPYC, Intel Xeon).", "r²SCAN relaxation of the stack in our DFT code, 10 runs (379 atoms): 534 to 1,065 s each on 16 vCPUs (AMD EPYC, Intel Xeon)."]}